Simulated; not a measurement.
{"formula": "Ti5FeZn4", "space_group": "P4/mmm", "property": "relaxed structure and formation energy", "method": {"name": "r²SCAN", "program": "dft", "known_error": "On magnetic metals in our tests, it missed measured formation enthalpies by 0.08 eV per atom and volumes by 2% on average. Its competing phases and elements may have used any of our builds. Put on one zero, their energies agreed within 0.13 meV per atom in nine of ten, but about one magnetic run in fifty ended in another state."}, "notes": ["A learned potential took the relaxation's first steps, and DFT finished it. No distortion of lower symmetry was looked for, except any that an order of spins or orbitals brings, so the crystal may be unstable against one.", "The hull is built from a list of measured and predicted phases of these elements, in the same method. Most of those were relaxed by a learned potential and then loosely by DFT, which in a few left the potential's cell as it was.", "In our tests the cohesive energies of 22 transition metals missed by 0.4 eV per atom on average, and a compound carries its elements' errors in proportion.", "The states at the Fermi level are averaged over about 0.1 eV.", "A label such as Ti1 counts that element's sites, in the structure's order.", "The formation energy is relative to ω-Ti (lower in r²SCAN than its usual form), ferromagnetic bcc Fe and hcp Zn.", "Our list of phases has no other structure of this formula, so none was compared.", "r²SCAN puts the magnetic metals Cr, Fe and Co too low in energy beside many of their compounds, so one that has been made can seem unstable, most of all where that element is among its competing phases. In our tests, the formation energies of CoSb, Co₂P, Zr₂Co, HfCo₂, FeGe, FeSi and Cr₃Si lay about 0.1 to 0.2 eV per atom above measured ones, but those of Pt's alloys with Cr or Fe (CrPt₃, FePt, FePt₃ and Fe₃Pt) lay about as far below.", "r²SCAN can give a metal moments that are too large, or that the real one lacks, and can choose the wrong order."], "structure": {"cell": {"a": 3.019, "c": 16.484}, "sites": [["Ti", "1a", 0, 0, 0], ["Ti", "2g", 0, 0, 0.2084], ["Ti", "2g", 0, 0, 0.4133], ["Fe", "1d", 0.5, 0.5, 0.5], ["Zn", "2h", 0.5, 0.5, 0.1045], ["Zn", "2h", 0.5, 0.5, 0.3113]], "relaxed_in": "r²SCAN", "before_relaxation": {"source": "a calculated one from the Alexandria database", "space_group": "P4/mmm", "cell": {"a": 3.065, "c": 15.992}, "sites": [["Ti", "1a", 0, 0, 0], ["Ti", "2g", 0, 0, 0.2053], ["Ti", "2g", 0, 0, 0.4111], ["Fe", "1d", 0.5, 0.5, 0.5], ["Zn", "2h", 0.5, 0.5, 0.1023], ["Zn", "2h", 0.5, 0.5, 0.3077]]}}, "values": {"formation_energy_eV_per_atom": -0.235, "energy_above_hull_meV_per_atom": 21, "cohesive_energy_eV_per_atom": 3.63, "band_gap_eV": 0.0, "states_at_fermi_level_per_eV_per_atom": 0.38, "unenhanced_sommerfeld_coefficient_mJ_per_K2_per_mol_of_atoms": 0.9, "density_g_per_cm3": 6.15, "volume_Å3_per_atom": 15.03, "magnetic_order": "ferrimagnetic", "kind_of_order_is_decided_in_this_method": true, "net_moment_μB_per_formula_unit": 0.36, "dimensions_of_bonding": 3, "is_polar": false, "nearest_neighbours_Å": {"Ti–Fe": 2.57, "Ti–Zn": 2.72}, "neighbours": {"Ti1": "8 Zn at 2.74 Å and 6 Ti (4 at 3.02 and 2 at 3.44 Å)", "Ti2": "8 Zn (4 at 2.73 and 4 at 2.74 Å) and 6 Ti (4 at 3.02, 1 at 3.38 and 1 at 3.44 Å)", "Ti3": "4 Fe at 2.57 Å, 4 Zn at 2.72 Å and 6 Ti (1 at 2.86, 4 at 3.02 and 1 at 3.38 Å)", "Fe": "8 Ti at 2.57 Å, 4 Fe at 3.02 Å and 2 Zn at 3.11 Å", "Zn1": "8 Ti at 2.74 Å and 4 Zn at 3.02 Å", "Zn2": "8 Ti (4 at 2.72 and 4 at 2.73 Å), 4 Zn at 3.02 Å and 1 Fe at 3.11 Å"}, "lowest_mixture_of_other_formulas": [{"formula": "TiZn", "space_group": "P4/mmm", "share_of_atoms": 0.8, "formation_energy_eV_per_atom": -0.263, "structure_is_by_analogy": true}, {"formula": "TiFe", "space_group": "Pm-3m", "share_of_atoms": 0.2, "formation_energy_eV_per_atom": -0.228, "structure_is_from": "the Materials Project"}], "energy_above_that_mixture_meV_per_atom": 21}, "run_times": {"relaxation_and_ground_state": ["The learned potential PET-OMat, first guess at the structure, which DFT may not use (10 atoms): 10 s on 4 vCPUs (Intel Xeon).", "r²SCAN single point, 3 runs (10 atoms, spin-polarised): from 20 s (64 k-points) to 65 s (400 k-points, light settings) on 4 vCPUs (AMD EPYC), summing to 2.1 min.", "r²SCAN relaxation (10 atoms, 288 k-points, spin-polarised, 6 steps): 21 s on 16 vCPUs (AMD EPYC).", "r²SCAN single point, 25 runs (10 atoms): from 12 s (324 k-points, light settings) to 44 s (576 k-points, spin-polarised) on 4 vCPUs (AMD EPYC), summing to 9.6 min.", "r²SCAN single point, 19 runs (20 atoms, spin-polarised, light settings): from 9 s to 34 s (both of those: 200 k-points) on 16 vCPUs (AMD EPYC), summing to 6.4 min.", "r²SCAN single point with band energies (10 atoms, 576 k-points, bands at 162 k-points, spin-polarised): 22 s on 16 vCPUs (AMD EPYC).", "Together these used 2.7 vCPU-hours."]}}